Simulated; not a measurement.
{"formula": "KTb(CO3)2", "space_group": "C2/c", "property": "relaxed structure and formation energy", "method": {"name": "r²SCAN", "program": "our DFT code", "known_error": "On compounds of trivalent lanthanides with 4f in the core in our tests, it missed measured volumes by 1.5% and five formation enthalpies by 0.1 eV per atom on average. Its competing phases and elements may have used any of our builds. Put on one zero, their energies agreed within 0.13 meV per atom in nine of ten, but about one magnetic run in fifty ended in another state."}, "notes": ["A learned potential took the relaxation's first steps, and DFT finished it. No distortion of lower symmetry was looked for, except any that an order of spins or orbitals brings, so the crystal may be unstable against one.", "The hull is built from a list of measured and predicted phases of these elements, in the same method. Most of those were relaxed by a learned potential and then loosely by DFT, which in a few left the potential's cell as it was.", "A label such as O1 counts that element's sites, in the structure's order.", "Our list of phases has no other structure of this formula, so none was compared.", "Tb is calculated as trivalent, with its 4f electrons held in the core, so their moment and levels are left out. Its PAW file is pslibrary's, regenerated with an added f projector that was set by agreement with VASP.", "Holding 4f in the core leaves false steps in formation energy from one lanthanide to the next. In our tests against measurement, and relative to La₂O₃, the sesquioxides in plain r²SCAN are bound too weakly by 0.4 eV for each Pr, 0.25 for Nd and 0.1 for Sm, and too strongly by up to 0.1 for Tb to Er and 0.2 for Tm. Gd's and Lu's, with 4f in the valence, are 0.15 and 0.2 too weak on that scale. The steps are smaller in alloys. The energy above the hull mostly cancels these steps. A frozen 4f shell overstates the lanthanides' contraction. In our r²SCAN tests against measured cells, insulators' volumes were typically 2% too large with Pr or Nd and 1 to 2% too small with Dy to Tm, against 0.5% too large with Y, La or Lu. Tb's filled 4f level can really lie above the anions' bands, and narrow the gap greatly. Tb₂O₃'s measured optical gap is 3.8 eV (quoted by Gillen et al., arXiv:1208.0503), while in our test HSE06 gave 5.1 with Tb's 4f shell frozen.", "The gap in r²SCAN is usually too narrow, unless a real 4f level lies inside it."], "values": {"formation_energy_eV_per_atom": -2.331, "energy_above_hull_meV_per_atom": 0, "band_gap_eV": 4.92, "gap_is_direct": true, "least_direct_gap_eV": 4.92, "density_g_per_cm3": 4.03, "volume_Å3_per_atom": 13.09, "magnetic_order_without_4f_moments": "none", "dimensions_of_bonding": 3, "is_polar": false, "nearest_neighbours_Å": {"C–O": 1.27, "Tb–O": 2.29, "K–O": 2.79}, "neighbours": {"K": "10 O at 2.79 to 3.24 Å [2 more O at 3.73 Å]", "Tb": "8 O at 2.29 to 2.47 Å", "C": "3 O (1 at 1.27, 1 at 1.28 and 1 at 1.31 Å)", "O1": "1 C at 1.31 Å, 2 Tb at 2.33 and 2.47 Å and 1 K at 2.86 Å", "O2": "1 C at 1.27 Å, 1 Tb at 2.29 Å and 2 K at 3.02 and 3.24 Å", "O3": "1 C at 1.28 Å, 1 Tb at 2.40 Å and 2 K at 2.79 Å"}, "shortest_distances_of_other_pairs_Å": {"K–C": 3.09, "Tb–Tb": 3.91}, "lowest_mixture_of_other_formulas": [{"formula": "Tb2(CO3)3", "space_group": "I2_13", "share_of_atoms": 0.7, "formation_energy_eV_per_atom": -2.451, "structure_is_by_analogy": true}, {"formula": "K2CO3", "space_group": "P2_1/c", "share_of_atoms": 0.3, "formation_energy_eV_per_atom": -1.914, "structure_is_from": "the Materials Project"}], "energy_above_that_mixture_meV_per_atom": -41}, "structure": {"cell": {"a": 8.404, "b": 9.59, "c": 6.926, "beta": 110.26}, "sites": [["K", "4e", 0, 0.1239, 0.25], ["Tb", "4e", 0, 0.5943, 0.25], ["C", "8f", 0.2316, 0.376, 0.2565], ["O", "8f", 0.0857, 0.3831, 0.1063], ["O", "8f", 0.1739, 0.2298, 0.7212], ["O", "8f", 0.231, 0.021, 0.6179]], "relaxed_in": "r²SCAN", "before_relaxation": {"source": "a calculated one from the Alexandria database", "space_group": "C2/c", "cell": {"a": 8.499, "b": 9.685, "c": 7.085, "beta": 110.41}, "sites": [["K", "4e", 0, 0.1198, 0.25], ["Tb", "4e", 0, 0.5921, 0.25], ["C", "8f", 0.2302, 0.3732, 0.2501], ["O", "8f", 0.0839, 0.3833, 0.1021], ["O", "8f", 0.1768, 0.233, 0.7322], ["O", "8f", 0.2313, 0.0257, 0.6222]]}}, "notes_on_the_results": {"notes": ["Through its 8 O, Tb shares edges with 2 Tb and 2 C, and corners with 4 C. Through its 3 O, C shares an edge with 1 Tb, and corners with 2 Tb. That count leaves out K.", "The formation energy is relative to bcc K, hcp Tb (taken without spin, though weak 5d moments would lower that metal by about 20 meV per atom in r²SCAN with 4f frozen), graphite and O₂ molecules.", "The relaxed crystal is itself among the listed phases, one built by analogy with a form of KYC₂O₆.", "No moments survive from a start with parallel spins.", "The band gap is direct, at the zone-boundary point k = (0, 1, 0). Here k is in the reciprocal axes of the conventional cell."]}, "run_times": {"relaxation_and_ground_state": ["The learned potential PET-OMat, first guess at the structure, which DFT may not use (20 atoms): 10 s on 4 vCPUs (AMD EPYC).", "Our DFT code, r²SCAN single point (20 atoms, 45 k-points, spin-polarised): 19 s on 4 vCPUs (Intel Xeon).", "Our DFT code, r²SCAN single point (20 atoms, 160 k-points): 13 s on 16 vCPUs (Intel Xeon).", "Our DFT code, r²SCAN relaxation (20 atoms, 45 k-points, 6 steps): 12 s on 16 vCPUs (Intel Xeon).", "Our DFT code, r²SCAN single point with band energies, 2 runs (20 atoms, 45 k-points): 5 s (bands at 28 k-points) and 14 s (bands at 89 k-points) on 16 vCPUs (Intel Xeon).", "Our DFT code, r²SCAN single point with band energies (20 atoms, 45 k-points, bands at 22 k-points): 15 s on 4 vCPUs (Intel Xeon).", "Together these used 15 vCPU-minutes."]}}